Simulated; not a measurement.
{"formula": "CaSc2PaS6", "space_group": "R3", "property": "effective masses", "method": {"name": "r²SCAN without spin–orbit coupling or phonons, as the bare bands' conductivity masses, averaged over each edge's carriers at 300 K", "program": "The DFT code and BoltzTraP2 26.3.1"}, "notes": ["A carrier's mass is the harmonic mean over directions.", "The distance to the next band is the least at one k-point, among the states within 0.1 eV of the edge.", "A density-of-states mass is that of one band with both spins which would hold as many carriers.", "The moments are held in their order, which a real crystal may have lost at 300 K. Another order, even of nearly the same energy, can halve or double a heavy mass.", "Values are capped at 50 mₑ. A heavier mass is only rough, and the interpolation's noise can make it far too light.", "In reality an actinide's 5f bands are much changed by spin–orbit coupling and by correlation, which are left out, so the figures for any edge that is made of them are only a rough guide.", "Coordinates of k are in the reciprocal axes of the conventional cell.", "The remaining notes are on the crystal's structure and ground state.", "Few compounds of Pa have been made, so a missing competing phase is likelier than usual.", "A partly filled 5f shell has several states in r²SCAN, and a calculation can end in one that is up to 0.1 eV per atom above the lowest, with another gap and another ranking of the magnetic orders.", "r²SCAN puts the filled 5f levels of protactinium too high and the empty ones too low, so the real gap may be much wider than r²SCAN's.", "With spin–orbit coupling a gap in r²SCAN is usually too narrow, so it needn't be nearer the real one than the gap without.", "r²SCAN can choose the wrong magnetic order, or give one to a crystal that really has none."], "caution": "Some of these results are doubtful; see the notes after them.", "values": {"electron_mass_mₑ": 5.4, "electron_masses_by_direction_mₑ": {"in the ab plane": 5.2, "along c": 5.7}, "electron_density_of_states_mass_mₑ": 8.7, "effective_density_of_conduction_states_at_300_K_per_cm3": 6.4e+20, "conduction_bottom_at": "near k = (0.08, 0.5, 0.33)", "distance_to_the_next_conduction_band_of_its_spin_eV": 0.04, "distance_to_the_conduction_bottom_of_the_other_spin_eV": 0.13, "hole_mass_mₑ": "over 50", "hole_masses_by_direction_mₑ": {"in the ab plane": "over 50", "along c": 47}, "hole_density_of_states_mass_mₑ": 19, "effective_density_of_valence_states_at_300_K_per_cm3": 2.1e+21, "valence_top_at": "near k = (0.29, −0.04, 1.48)", "distance_to_the_next_valence_band_of_its_spin_eV": 1.89, "distance_to_the_valence_top_of_the_other_spin_eV": 1.88}, "structure": {"cell": {"a": 6.768, "c": 17.834}, "sites": [["Ca", "3a", 0, 0, 0], ["Sc", "3a", 0, 0, 0.2049], ["Sc", "3a", 0, 0, 0.7081], ["Pa", "3a", 0, 0, 0.5075], ["S", "9b", 0.0453, 0.3476, 0.7799], ["S", "9b", 0.0613, 0.7123, 0.279]], "relaxed_in": "r²SCAN", "starting_structure": "a calculated one from the Alexandria database"}, "ground_state": {"method": "r²SCAN", "program": "dft", "energy_above_hull_meV_per_atom": 60, "magnetic_order": "ferromagnetic"}, "notes_on_the_results": {"notes": ["Holes, whose edge lies at a point near k = (0.29, −0.04, 1.48): 130 mₑ in the ab plane and 46.9 along c, with a harmonic mean of 82. Their density-of-states mass, that of one band with both spins which would hold as many carriers as all their valleys do, is 19.0 mₑ. At the edge's own wavevector, the next band of its spin lies 2.22 eV lower. Among the states within 0.1 eV of the edge, that vertical distance falls to about 1.89 eV. The other spin's edge lies about 1.88 eV lower.", "HSE06 puts the conduction bottom near k = (0.33, 0.33, 0), so the electrons' masses may differ from these.", "HSE06 puts the valence top near k = (0.33, 0.33, 0), so the holes' masses may differ from these.", "The gap of these bands, 0.58 eV, is well under HSE06's, 2.12, so their edges may be other states than the real ones, or have other shapes.", "The remaining notes are on the crystal's structure and ground state.", "The ground state's moments on protactinium are the spins alone, without the orbital moments that spin–orbit coupling brings. The real moments on protactinium, and their order, may be quite different, or they may vanish."], "on_the_method": {"known_error": "We have no test on magnets or on bands as narrow as its electrons' and holes', whose masses depend strongly on the functional, and whose real carriers often hop as small polarons."}}, "run_times": {"this_property": ["r²SCAN single point with band energies, 6 runs (10 atoms, 196 k-points, spin-polarised): from 12 s (bands at 40 k-points) to 84 s (bands at 320 k-points) on 16 vCPUs, summing to 4.2 min.", "BoltzTraP2, band interpolation and Boltzmann transport (10 atoms, 8 bands, 433 irreducible k-points): 9 s on 4 vCPUs (AMD EPYC).", "Together these used 68 vCPU-minutes."]}}